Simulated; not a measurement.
{"formula": "BaCaNiF6", "space_group": "P-31c", "property": "infrared spectrum", "method": {"name": "r²SCAN+U (U = 2.4 eV on Ni), from the harmonic vibrations at Γ and the Born charges, with those charges from Berry phases, and with the electronic permittivity in HSE06", "program": "dft", "known_error": "In our tests of r²SCAN on 200 measured infrared and Raman lines of 41 crystals, half of the frequencies were within 1.6% and nine in ten within 7%, soft ones worst, but no intensity was compared with a measurement; none of those tests was on a magnet."}, "notes": ["In our tests HSE06's electronic permittivity was 5% below the measured one in MnO, and 7 to 25% below PBEsol+U's in four oxides.", "By symmetry, the optical modes are 3A1g + 8Eg, seen in Raman spectra alone; 5A2u + 9Eu, seen in infrared spectra alone; and 4A1u + 5A2g, seen in neither.", "Only a few kinds of bond are examined in naming a mode's motion, so it may also stretch others.", "The lines are at their harmonic, transverse frequencies. Stability away from Γ wasn't calculated. Intensities are areas, averaged over directions and for a mole of the formula as it's written. A relative one has the largest as 100, and is null where symmetry forbids the line. Brackets give the direction of the field that is absorbed. Only the main shares of the kinetic energy are given.", "The remaining notes are on the crystal's structure and ground state.", "In our tests on five chlorides and bromides, the gap in r²SCAN with a U was up to 1.5 eV too narrow. We have tested no fluoride, whose gap may be several eV too narrow.", "r²SCAN+U can choose the wrong magnetic order, or give one to a crystal that really has none."], "caution": "The crystal's structure or ground state is in some doubt; see the notes after the results.", "values": {"infrared_active_lines": 14, "strongest_line_cm-1": 343, "its_intensity_km_per_mol": 1125, "total_intensity_km_per_mol": 2077, "highest_polar_longitudinal_frequency_cm-1": 475, "lines": [{"frequency_cm-1": 41, "symmetry": "A2u (∥ c)", "relative_intensity": 6, "raman_active": false, "kinetic_energy": "F 65%, Ba 25%"}, {"frequency_cm-1": 76, "symmetry": "Eg", "relative_intensity": null, "raman_active": true, "kinetic_energy": "F 56%, Ni 27%, Ca 17%", "motion": "shifts NiF₆ groups"}, {"frequency_cm-1": 81, "symmetry": "Eu (⊥ c)", "relative_intensity": 0, "raman_active": false, "kinetic_energy": "Ba 92%"}, {"frequency_cm-1": 81, "symmetry": "A2g", "relative_intensity": null, "raman_active": false, "kinetic_energy": "F 66%, Ni 28%", "motion": "shifts NiF₆ groups"}, {"frequency_cm-1": 91, "symmetry": "Eu (⊥ c)", "relative_intensity": 5, "raman_active": false, "kinetic_energy": "F 80%, Ba 16%"}, {"frequency_cm-1": 113, "symmetry": "Eu (⊥ c)", "relative_intensity": 9, "raman_active": false, "kinetic_energy": "Ba 46%, F 41%"}, {"frequency_cm-1": 114, "symmetry": "Eg", "relative_intensity": null, "raman_active": true, "kinetic_energy": "F 95%"}, {"frequency_cm-1": 124, "symmetry": "A1u", "relative_intensity": null, "raman_active": false, "kinetic_energy": "Ba 95%"}, {"frequency_cm-1": 138, "symmetry": "A2g", "relative_intensity": null, "raman_active": false, "kinetic_energy": "Ca 60%, F 33%"}, {"frequency_cm-1": 158, "symmetry": "A2u (∥ c)", "relative_intensity": 0, "raman_active": false, "kinetic_energy": "Ca 51%, F 23%"}, {"frequency_cm-1": 170, "symmetry": "A1u", "relative_intensity": null, "raman_active": false, "kinetic_energy": "F 99%", "motion": "bends NiF₆ groups"}, {"frequency_cm-1": 180, "symmetry": "Eu (⊥ c)", "relative_intensity": 4, "raman_active": false, "kinetic_energy": "F 80%", "motion": "bends NiF₆ groups"}, {"frequency_cm-1": 190, "symmetry": "Eg", "relative_intensity": null, "raman_active": true, "kinetic_energy": "F 85%", "motion": "bends NiF₆ groups"}, {"frequency_cm-1": 192, "symmetry": "A1g", "relative_intensity": null, "raman_active": true, "kinetic_energy": "F 100%", "motion": "bends NiF₆ groups"}, {"frequency_cm-1": 202, "symmetry": "A2u (∥ c)", "relative_intensity": 3, "raman_active": false, "kinetic_energy": "F 48%, Ni 31%, Ba 21%"}, {"frequency_cm-1": 204, "symmetry": "A2g", "relative_intensity": null, "raman_active": false, "kinetic_energy": "F 61%, Ni 39%"}, {"frequency_cm-1": 247, "symmetry": "Eu (⊥ c)", "relative_intensity": 0, "raman_active": false, "kinetic_energy": "Ni 35%, F 35%, Ca 29%"}, {"frequency_cm-1": 249, "symmetry": "Eg", "relative_intensity": null, "raman_active": true, "kinetic_energy": "Ni 36%, F 34%, Ca 29%", "motion": "bends NiF₆ groups"}, {"frequency_cm-1": 283, "symmetry": "Eu (⊥ c)", "relative_intensity": 1, "raman_active": false, "kinetic_energy": "F 95%"}, {"frequency_cm-1": 286, "symmetry": "Eg", "relative_intensity": null, "raman_active": true, "kinetic_energy": "F 97%"}, {"frequency_cm-1": 300, "symmetry": "Eu (⊥ c)", "relative_intensity": 8, "raman_active": false, "kinetic_energy": "F 97%"}, {"frequency_cm-1": 308, "symmetry": "Eg", "relative_intensity": null, "raman_active": true, "kinetic_energy": "F 99%"}, {"frequency_cm-1": 340, "symmetry": "A2u (∥ c)", "relative_intensity": 3, "raman_active": false, "kinetic_energy": "F 75%, Ca 24%"}, {"frequency_cm-1": 341, "symmetry": "A2g", "relative_intensity": null, "raman_active": false, "kinetic_energy": "F 76%, Ca 18%"}, {"frequency_cm-1": 343, "symmetry": "Eu (⊥ c)", "relative_intensity": 100, "raman_active": false, "kinetic_energy": "F 59%, Ca 21%, Ni 20%"}, {"frequency_cm-1": 347, "symmetry": "Eg", "relative_intensity": null, "raman_active": true, "kinetic_energy": "F 61%, Ca 21%, Ni 18%"}, {"frequency_cm-1": 362, "symmetry": "A2u (∥ c)", "relative_intensity": 45, "raman_active": false, "kinetic_energy": "F 56%, Ni 33%", "motion": "stretches Ni–F antisymmetrically"}, {"frequency_cm-1": 367, "symmetry": "A1g", "relative_intensity": null, "raman_active": true, "kinetic_energy": "F 100%", "motion": "bends NiF₆ groups"}, {"frequency_cm-1": 372, "symmetry": "A1u", "relative_intensity": null, "raman_active": false, "kinetic_energy": "F 99%", "motion": "bends NiF₆ groups"}, {"frequency_cm-1": 376, "symmetry": "Eu (⊥ c)", "relative_intensity": 0, "raman_active": false, "kinetic_energy": "F 72%, Ca 17%"}, {"frequency_cm-1": 384, "symmetry": "Eg", "relative_intensity": null, "raman_active": true, "kinetic_energy": "F 73%, Ca 15%"}, {"frequency_cm-1": 433, "symmetry": "A1g", "relative_intensity": null, "raman_active": true, "kinetic_energy": "F 100%", "motion": "stretches Ni–F symmetrically"}, {"frequency_cm-1": 435, "symmetry": "A1u", "relative_intensity": null, "raman_active": false, "kinetic_energy": "F 97%", "motion": "stretches Ni–F symmetrically"}, {"frequency_cm-1": 468, "symmetry": "A2g", "relative_intensity": null, "raman_active": false, "kinetic_energy": "F 63%, Ni 20%, Ca 17%"}]}, "structure": {"cell": {"a": 5.627, "c": 11.03}, "sites": [["Ba", "2b", 0, 0, 0], ["Ca", "2c", "1/3", "2/3", 0.25], ["Ni", "2d", "2/3", "1/3", 0.25], ["F", "12i", 0.03, 0.3807, 0.6457]], "relaxed_in": "r²SCAN+U (U = 2.4 eV on Ni)", "starting_structure": "a calculated one from the Alexandria database"}, "ground_state": {"method": "r²SCAN+U", "program": "dft", "energy_above_hull_meV_per_atom": 75, "magnetic_order": "ferromagnetic", "kind_of_order_is_decided_in_this_method": false}, "notes_on_the_results": {"notes": ["The Born charges, as means over directions and each element's atoms, are 2.61 for Ba, 2.29 for Ca, 2.01 for Ni and −1.15 for F. A line's dipole needn't follow from the mean Born charges, since their principal values run from −1.56 to −0.70 for F.", "The remaining notes are on the crystal's structure and ground state.", "The magnetic order is undecided, since the lowest states are too close to rank with confidence."]}, "run_times": {"this_property": ["r²SCAN+U finite-difference Γ-point phonons with their ground state (18 atoms, 32 k-points, spin-polarised): 2.1 min on 16 vCPUs (Intel Xeon).", "r²SCAN+U single point with Berry-phase polarisation (18 atoms, 32 k-points, spin-polarised): 23 s on 4 vCPUs (Intel Xeon).", "r²SCAN+U single point with Berry-phase polarisation, 9 runs (18 atoms, 32 k-points, spin-polarised): 13 to 28 s each on 16 vCPUs (Intel Xeon), summing to 2.6 min.", "HSE06 single point (18 atoms, 12 k-points, spin-polarised): 20 s on 16 vCPUs (Intel Xeon).", "HSE06 DFPT permittivity and Born charges with their ground state (18 atoms, 12 k-points, further k-points of its own for the field's response, spin-polarised): 3.0 min on 32 vCPUs (Intel Xeon).", "Together these used 3.0 vCPU-hours."]}}